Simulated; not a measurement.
{"formula": "MgSO4", "space_group": "Pnma", "property": "lattice thermal conductivity", "of": {"temperature_K": 300}, "method": {"name": "the phonons' Boltzmann equation with three-phonon, four-phonon and isotope scattering, and wave-like tunnelling between branches, on forces from r²SCAN", "program": "The DFT code, phono3py 4.13 and FourPhonon 1.3, with our own scripts for the force constants", "known_error": "In our test of r²SCAN near 300 K on 44 crystals that are bonded in three dimensions, it lay typically 13% above single crystals' measured values and 50% above polycrystals', and one in ten was off by a factor of 2."}, "notes": ["The crystal is taken as perfectly ordered, and any mixing of its elements on one kind of site, as in a solid solution, would usually lower the conductivity, and greatly if their masses differ widely.", "The conductivity is a mean over directions, for the perfect lattice as it is at 0 K, whether or not that survives to this temperature.", "The force constants were fitted to the forces in 58 randomly displaced supercells, with Born charges found by perturbation theory with r²SCAN.", "The strongest bonds set the cubic forces' share, which says little of a loosely held atom.", "The carriers' medians are weighted by the heat that each mode carries, and that of the free path needn't be the product of the other two. These medians follow whichever modes still carry the heat, so more scattering can raise them.", "Branches are counted from the lowest at each wavevector.", "The phonons' mesh has 315 wavevectors, and a listed mode's share of the heat is that of all its equivalent wavevectors together. The modes nearest Γ also stand for the longer waves that the mesh misses, so their shares, and those of the lowest frequencies, depend on the mesh.", "Tunnelling between branches is in the conductivity, and is left out of the shares of the heat and of the medians.", "An element's sites are numbered in the order in which the structure lists them.", "Wavevectors q are in the reciprocal axes of the conventional cell.", "The remaining notes are on the crystal's structure and ground state.", "A crystal with this formula and space group has been made, but this one began from another, predicted structure, and needn't have the same arrangement of atoms.", "The gap in r²SCAN is typically 20 to 30% too narrow, by our tests."], "structure": {"cell": {"a": 9.795, "b": 5.896, "c": 4.84}, "sites": [["Mg", "4c", 0.2207, 0.25, 0.0626], ["S", "4c", 0.4048, 0.25, 0.6209], ["O", "4c", 0.0511, 0.25, 0.8241], ["O", "4c", 0.3796, 0.25, 0.3237], ["O", "8d", 0.1632, 0.5515, 0.2575]], "relaxed_in": "r²SCAN", "starting_structure": "a calculated one from the Alexandria database"}, "values": {"conductivity_W_per_m_K": 5.7, "conductivity_by_axis_W_per_m_K": {"a": 5.0, "b": 6.1, "c": 6.1}, "isotopically_pure_conductivity_W_per_m_K": 5.8, "conductivity_in_100_nm_grains_W_per_m_K": 4.0, "conductivity_by_axis_within_one_100_nm_grain_W_per_m_K": {"a": 3.5, "b": 4.6, "c": 4.1}, "frequency_below_which_heat_is_carried_in_100_nm_grains_cm-1": {"50%": 86, "90%": 213}, "percent_of_heat_by_the_lowest_three_branches_in_100_nm_grains": 64, "lattice_thermal_diffusivity_mm2_per_s": 2.5, "isochoric_heat_capacity_MJ_per_m3_K": 2.26, "heat_carriers": {"median_free_path_nm": 30, "median_speed_km_per_s": 3.2, "median_lifetime_ps": 9.1, "percent_of_heat_capacity_that_carries_half_the_heat": 1.2}, "frequency_below_which_heat_is_carried_cm-1": {"50%": 67, "90%": 177}, "percent_of_heat_by_frequency_cm-1": {"0 to 50": 29, "50 to 75": 24, "75 to 100": 18, "100 to 125": 11, "125 to 150": 5, "150 to 175": 3, "175 to 200": 2, "200 to 225": 2, "225 to 250": 2, "over 250": 4}, "percent_of_heat_by_branch": {"1": 25, "2": 25, "3": 23, "4": 6, "5": 4, "6": 1, "7 to 72": 16}, "modes_that_carry_the_most_heat": [{"branch": 3, "at": "q = (0, 0, 1/9)", "equivalent_wavevectors": 2, "frequency_cm-1": 41, "speed_km_per_s": 5.1, "lifetime_ps": 44, "percent_of_heat": 3.7}, {"branch": 1, "at": "q = (1/5, 0, 1/9)", "equivalent_wavevectors": 4, "frequency_cm-1": 34, "speed_km_per_s": 3.3, "lifetime_ps": 54, "percent_of_heat": 3.2}, {"branch": 2, "at": "q = (1/5, 1/7, 1/9)", "equivalent_wavevectors": 8, "frequency_cm-1": 52, "speed_km_per_s": 3.9, "lifetime_ps": 17, "percent_of_heat": 2.5}, {"branch": 2, "at": "q = (1/5, 1/7, 0)", "equivalent_wavevectors": 4, "frequency_cm-1": 43, "speed_km_per_s": 3.9, "lifetime_ps": 27, "percent_of_heat": 2.3}, {"branch": 2, "at": "q = (0, 1/7, 1/9)", "equivalent_wavevectors": 4, "frequency_cm-1": 42, "speed_km_per_s": 3.7, "lifetime_ps": 30, "percent_of_heat": 2.2}, {"branch": 1, "at": "q = (1/5, 1/7, 1/9)", "equivalent_wavevectors": 8, "frequency_cm-1": 45, "speed_km_per_s": 3.4, "lifetime_ps": 20, "percent_of_heat": 2.2}, {"branch": 3, "at": "q = (1/5, 0, 1/9)", "equivalent_wavevectors": 4, "frequency_cm-1": 54, "speed_km_per_s": 4.7, "lifetime_ps": 18, "percent_of_heat": 2.1}, {"branch": 3, "at": "q = (1/5, 0, 0)", "equivalent_wavevectors": 2, "frequency_cm-1": 35, "speed_km_per_s": 4.3, "lifetime_ps": 40, "percent_of_heat": 2.0}], "heat_capacity_weighted_anharmonic_linewidth_percent_of_frequency": 1.9, "cubic_forces_at_classical_thermal_displacements_percent_of_harmonic": 12, "four_phonon_percent_of_heat_carrying_phonons_scattering": 11, "tunnelling_percent_of_conductivity": 5}, "ground_state": {"method": "r²SCAN", "program": "dft", "energy_above_hull_meV_per_atom": 10, "magnetic_order": "none"}, "notes_on_the_results": {"notes": ["The conductivity would be 14% higher without four-phonon scattering, and unchanged in the relaxation-time approximation.", "Our own correction for the longest sound waves, which phono3py's mesh samples poorly, gives 13% of the conductivity.", "The grains' walls are taken to scatter every phonon. The conductivity in grains includes 0.27 W/(m K) of tunnelling, which was calculated again with the walls' scattering added to the modes' widths. The values by axis within one grain include tunnelling.", "Tunnelling isn't calculated again for the mean values without four-phonon scattering and with one isotope of each element, but is held at 0.27 W/(m K).", "By the fitted force constants, the lowest optical mode at Γ is 76 cm⁻¹, moving the atoms mostly along c, with 57% of its kinetic energy on O (39% on O3 and 15% on O2), 24% on S and 19% on Mg; and the lowest mode of the waves that double the cell, at q = (1/2, 0, 0), is 48 cm⁻¹, moving the atoms mostly along c, with 53% of its kinetic energy on O (30% on O3 and 14% on O2), 27% on S and 20% on Mg. A mode can be low because its atoms are heavy, so these shares needn't show which atom is held most loosely.", "A separate calculation of its harmonic spectrum, by frozen waves, found no imaginary mode at its own wavevectors.", "The remaining notes are on the crystal's structure and ground state.", "The crystal lies 10 meV per atom above another structure of this formula, a measured one (COD 2300128) in space group Cmcm."]}, "run_times": {"this_property": ["Drawing of randomly displaced supercells: 3 s on 4 vCPUs (AMD EPYC).", "r²SCAN single point, 62 runs: from 6 s (96 atoms, 4 k-points) to 36 s (120 atoms, 6 k-points) on 16 vCPUs, summing to 15 min.", "r²SCAN DFPT permittivity and Born charges with their ground state (24 atoms, 36 k-points, further k-points of its own for the field's response): 14 s on 16 vCPUs (Intel Xeon).", "phono3py and FourPhonon, phonon Boltzmann transport with three-phonon scattering and randomly sampled four-phonon processes, after a fit of force constants to given forces (24 atoms, 315 three-phonon q-points): 4.8 min on 16 vCPUs (AMD EPYC).", "Together these used 5.3 vCPU-hours."]}}